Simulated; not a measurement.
{"formula": "MnSnSb2O8", "space_group": "Cmmm", "property": "lattice thermal conductivity", "of": {"temperature_K": 300}, "method": {"name": "the phonons' Boltzmann equation with three-phonon, four-phonon and isotope scattering but none by electrons or spins, and wave-like tunnelling between branches, on forces from r²SCAN+U", "program": "The DFT code, phono3py 4.13 and FourPhonon 1.3, with our own scripts for the force constants", "known_error": "In our test of r²SCAN near 300 K on 44 crystals that are bonded in three dimensions, it lay typically 13% above single crystals' measured values and 50% above polycrystals', and one in ten was off by a factor of 2. None of those was a metal or a magnet, or held hydrogen."}, "notes": ["The conductivity is a mean over directions, for the perfect lattice as it is at 0 K, whether or not that survives to this temperature.", "The force constants were fitted to the forces in 58 randomly displaced supercells, without the long-range forces of Born charges, which need a gap.", "The strongest bonds set the cubic forces' share, which says little of a loosely held atom.", "The carriers' medians are weighted by the heat that each mode carries, and that of the free path needn't be the product of the other two. These medians follow whichever modes still carry the heat, so more scattering can raise them.", "Branches are counted from the lowest at each wavevector.", "The phonons' mesh has 686 wavevectors, and a listed mode's share of the heat is that of all its equivalent wavevectors together. The modes nearest Γ also stand for the longer waves that the mesh misses, so their shares, and those of the lowest frequencies, depend on the mesh.", "Tunnelling between branches is in the conductivity, and is left out of the shares of the heat and of the medians.", "The grains' walls are taken to scatter every phonon. The values by axis within one grain include tunnelling.", "The crystal is taken as perfectly ordered, and any mixing of its elements on one kind of site, as in a solid solution, would usually lower the conductivity, and greatly if their masses differ widely.", "An element's sites are numbered in the order in which the structure lists them.", "The heat capacity and the diffusivity too are the vibrations' alone.", "The supercells' electrons are smeared by 0.2 eV, which weakens any anomaly that comes from the Fermi surface.", "Wavevectors q are in the reciprocal axes of the conventional cell.", "The values leave out spin–orbit coupling.", "The remaining notes are on the crystal's structure and ground state.", "r²SCAN+U can choose the wrong magnetic order, or give one to a crystal that really has none."], "caution": "Some of these results are doubtful; see the notes after them.", "values": {"conductivity_W_per_m_K": 26, "conductivity_by_axis_W_per_m_K": {"a": 30, "b": 16, "c": 30}, "isotopically_pure_conductivity_W_per_m_K": 26, "conductivity_in_100_nm_grains_W_per_m_K": 14, "conductivity_by_axis_within_one_100_nm_grain_W_per_m_K": {"a": 14, "b": 9.5, "c": 17}, "frequency_below_which_heat_is_carried_in_100_nm_grains_cm-1": {"50%": 119, "90%": 267}, "percent_of_heat_by_the_lowest_three_branches_in_100_nm_grains": 56, "lattice_thermal_diffusivity_mm2_per_s": 9.8, "isochoric_heat_capacity_MJ_per_m3_K": 2.61, "heat_carriers": {"median_free_path_nm": 73, "median_speed_km_per_s": 3.7, "median_lifetime_ps": 19, "percent_of_heat_capacity_that_carries_half_the_heat": 1.6}, "frequency_below_which_heat_is_carried_cm-1": {"50%": 85, "90%": 203}, "percent_of_heat_by_frequency_cm-1": {"0 to 50": 18, "50 to 100": 42, "100 to 150": 20, "150 to 200": 10, "200 to 250": 4, "250 to 300": 3, "over 300": 3}, "percent_of_heat_by_branch": {"1": 25, "2": 24, "3": 24, "4": 5, "5": 4, "6": 4, "7 to 36": 15}, "modes_that_carry_the_most_heat": [{"branch": 3, "at": "q = (1/7, 1/7, 0)", "equivalent_wavevectors": 4, "frequency_cm-1": 64, "speed_km_per_s": 7.6, "lifetime_ps": 56, "percent_of_heat": 3.2}, {"branch": 3, "at": "q = (1/7, 1/7, 1/7)", "equivalent_wavevectors": 8, "frequency_cm-1": 85, "speed_km_per_s": 7.0, "lifetime_ps": 29, "percent_of_heat": 2.6}, {"branch": 3, "at": "q = (0, 0, 1/7)", "equivalent_wavevectors": 2, "frequency_cm-1": 58, "speed_km_per_s": 7.6, "lifetime_ps": 67, "percent_of_heat": 2.5}, {"branch": 3, "at": "q = (1/7, 0, 0)", "equivalent_wavevectors": 2, "frequency_cm-1": 61, "speed_km_per_s": 8.2, "lifetime_ps": 59, "percent_of_heat": 2.4}, {"branch": 2, "at": "q = (1/7, 0, 0)", "equivalent_wavevectors": 2, "frequency_cm-1": 30, "speed_km_per_s": 4.0, "lifetime_ps": 200, "percent_of_heat": 1.9}, {"branch": 3, "at": "q = (1/7, 0, 1/7)", "equivalent_wavevectors": 4, "frequency_cm-1": 81, "speed_km_per_s": 7.5, "lifetime_ps": 33, "percent_of_heat": 1.9}, {"branch": 2, "at": "q = (0, 0, 1/7)", "equivalent_wavevectors": 2, "frequency_cm-1": 31, "speed_km_per_s": 4.1, "lifetime_ps": 160, "percent_of_heat": 1.8}, {"branch": 3, "at": "q = (0, 1/7, 1/7)", "equivalent_wavevectors": 4, "frequency_cm-1": 70, "speed_km_per_s": 6.8, "lifetime_ps": 36, "percent_of_heat": 1.7}], "heat_capacity_weighted_anharmonic_linewidth_percent_of_frequency": 0.93, "cubic_forces_at_classical_thermal_displacements_percent_of_harmonic": 14, "four_phonon_percent_of_heat_carrying_phonons_scattering": 4, "tunnelling_percent_of_conductivity": 1}, "structure": {"cell": {"a": 6.579, "b": 6.868, "c": 6.32}, "sites": [["Mn", "2a", 0, 0, 0], ["Sn", "2d", 0, 0, 0.5], ["Sb", "4l", 0, 0.5, 0.2468], ["O", "4i", 0, 0.3157, 0], ["O", "4j", 0, 0.3108, 0.5], ["O", "8o", 0.2038, 0, 0.2591]], "relaxed_in": "r²SCAN+U (U = 1.7 eV on Mn)", "starting_structure": "a calculated one from the Alexandria database"}, "ground_state": {"method": "r²SCAN+U", "program": "dft", "energy_above_hull_meV_per_atom": 26, "magnetic_order": "antiferromagnetic"}, "notes_on_the_results": {"notes": ["The forces are those of the antiferromagnetic state that was calculated, at 0 K. Its spins or orbitals then have less symmetry than the crystal, so the fit averages the force constants over their domains, and misses the harmonic forces by 1.4%. Heat that the spins carry is left out, and so is their scattering of phonons. That scattering would lower the lattice's part, above all where the spins are disordered.", "In r²SCAN+U the crystal has no gap, or one of under 0.1 eV. Heat that electrons carry, which is most of a good metal's, is left out, and so is their scattering of phonons. In our test, InAs, InSb and black phosphorus, whose calculated gaps are under 0.1 eV, came within 13% of their measured conductivities. Cu, TiC and θ-TaN came within 15% of the lattice's part in published calculations that have that scattering, but W was 4 times as high. Al was about 2 to 3.5 times as high as published even without it. TiN, HfN, TaC and NbC, which were checked for their high values, were 4 to 9 times as high as published lattice parts.", "The conductivity would be 4% higher without four-phonon scattering, and 1% higher in the relaxation-time approximation.", "Our own correction for the longest sound waves, which phono3py's mesh samples poorly, gives 12% of the conductivity.", "By the fitted force constants, the lowest optical mode at Γ is 112 cm⁻¹, with 100% of its kinetic energy on O (58% on O3 and 23% on O2); and the lowest mode of the waves that double the cell, at q = (0, 0, 1/2), is 77 cm⁻¹, moving the atoms mostly along b, with 44% of its kinetic energy on Sb, 41% on Sn and 15% on O. A mode can be low because its atoms are heavy, so these shares needn't show which atom is held most loosely.", "A separate calculation of its harmonic spectrum, by frozen waves, found no imaginary mode at its own wavevectors.", "The remaining notes are on the crystal's structure and ground state.", "The crystal comes out as a metal with its U, which suits insulators: a U favours moments, and an order of charges or orbitals that would open a gap can be missed."]}, "run_times": {"this_property": ["Drawing of randomly displaced supercells: 3 s on 4 vCPUs (AMD EPYC).", "r²SCAN+U single point, 62 runs (spin-polarised): from 54 s (72 atoms, 18 k-points) to 6.5 min (120 atoms, 36 k-points) on 16 vCPUs (AMD EPYC), summing to 2.3 h.", "phono3py and FourPhonon, phonon Boltzmann transport with three-phonon scattering and randomly sampled four-phonon processes, after a fit of force constants to given forces (12 atoms, 686 three-phonon q-points): 4.3 min on 16 vCPUs (AMD EPYC).", "Together these used 39 vCPU-hours."]}}